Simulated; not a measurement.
{"series": "Ti in place of Rh at the grain boundaries of RhAl (CsCl type)", "what_changes": "the boundary", "about": "These values are gathered from the members' own records, and the series may have further members that aren't given here. A pair of members is compared in the methods that have both. The methods disagree on it if two put it in opposite orders, each by more than any stated margin, and it's otherwise too close to tell if one is within that margin. Signs are counted likewise. A percentage is null where the mean size is within the margin. Agreement between methods doesn't show that they're right.", "quantities": [{"quantity": "segregation energy, in eV: the guest's lowest form at the boundary less its lowest in the bulk, so negative where it's bound", "methods_and_checks": ["r²SCAN relaxations, from a learned potential's search, with the other methods as single points on those structures, scaled to their own lattices. They're at 0 K, with one guest in a small periodic cell. A guest is kept to its named sort of site, in the bulk too, though it may prefer another. In our tests on 6 cases in conducting compounds, twice the area moved the lowest segregation energy by 0.03 eV on average (3% of the mean size, and at most 0.05 eV), and the change in the work of separation by 0.02 eV on average (2% of the mean size, and at most 0.03 eV). Harder searches on other potentials found a form over 0.05 eV lower, in the bulk or at the boundary, in 1 of 20 random cases, and on the faces in 1 of 20. The wider cells were of NiAl, RuAl and TiN, the searches were in those, ZrN and TaN, and neither had a silicide or an antisite. Too few measurements could be compared to pass or fail our segregation energies in conducting compounds. Against the only one, a loosely measured free energy in NiAl, r²SCAN bound the guest too strongly, by 438% of the measured size."], "members": [{"member": "Σ3 (112)[1-10] symmetric tilt boundary", "note": "In PBEsol and RPBE, at the boundary, there's no value. Another form or spin state lies over 0.05 eV below r²SCAN's lowest there, in those methods.", "r²SCAN": -0.68}, {"member": "Σ5 (310)[001] symmetric tilt boundary", "r²SCAN": -1.47, "PBEsol": -1.48, "RPBE": -1.36}, {"member": "Σ3 (111)[1-10] symmetric tilt boundary", "r²SCAN": -1.19, "PBEsol": -1.17, "RPBE": -1.1}], "agreement": {"margin": 0.05, "all methods": {"on_each_member's_sign": {"agree": 2, "disagree": 0}, "on_each_pair's_order": {"agree": 1, "disagree": 0}}, "PBEsol against r²SCAN": {"on_each_member's_sign": {"agree": 2, "disagree": 0}, "on_each_pair's_order": {"agree": 1, "disagree": 0}, "mean_difference": 0.005, "mean_absolute_difference_as_percent_of_the_mean_size": 1.1, "mean_absolute_difference_in_changes_between_members_as_percent_of_their_mean_size": 10.7}, "RPBE against r²SCAN": {"on_each_member's_sign": {"agree": 2, "disagree": 0}, "on_each_pair's_order": {"agree": 1, "disagree": 0}, "mean_difference": 0.1, "mean_absolute_difference_as_percent_of_the_mean_size": 7.5, "mean_absolute_difference_in_changes_between_members_as_percent_of_their_mean_size": 7.1}}}, {"quantity": "change in the ideal work of separation, in eV for each guest, when the boundary is parted into two free faces, with the guest in its lowest form on or just under either face", "methods_and_checks": ["r²SCAN relaxations, from a learned potential's search, with the other methods as single points on those structures, scaled to their own lattices. They're at 0 K, with one guest in a small periodic cell. A guest is kept to its named sort of site, in the bulk too, though it may prefer another. In our tests on 6 cases in conducting compounds, twice the area moved the lowest segregation energy by 0.03 eV on average (3% of the mean size, and at most 0.05 eV), and the change in the work of separation by 0.02 eV on average (2% of the mean size, and at most 0.03 eV). Harder searches on other potentials found a form over 0.05 eV lower, in the bulk or at the boundary, in 1 of 20 random cases, and on the faces in 1 of 20. The wider cells were of NiAl, RuAl and TiN, the searches were in those, ZrN and TaN, and neither had a silicide or an antisite. Too few measurements could be compared to pass or fail our changes to cohesion in conducting compounds. r²SCAN had the right sign for 0 of 2 guests that mechanical tests find to strengthen NiAl's boundaries, or for 2 of 2 with the guest left where the cut finds it. No other compound was checked."], "members": [{"member": "Σ3 (112)[1-10] symmetric tilt boundary", "note": "In PBEsol and RPBE, at the boundary, there's no value. Another form or spin state lies over 0.05 eV below r²SCAN's lowest there, in those methods.", "r²SCAN": -0.84}, {"member": "Σ5 (310)[001] symmetric tilt boundary", "r²SCAN": -0.1, "PBEsol": -0.24, "RPBE": 0.05}, {"member": "Σ3 (111)[1-10] symmetric tilt boundary", "note": "Relaxed again without the guest, the host of the form that the cut leaves ends in another form, 0.24 eV below the clean parted cell in r²SCAN. The guest's energies there count from that host. If it takes that form only once the guest has gone, they're too high by as much. So its faces are metastable, and the value of a guest that disturbs them is unsure by up to about 0.3 eV. ", "r²SCAN": -1.29, "PBEsol": -1.56, "RPBE": -1.1}], "agreement": {"margin": 0.05, "all methods": {"on_each_member's_sign": {"agree": 1, "disagree": 0, "too_close_to_tell": 1}, "on_each_pair's_order": {"agree": 1, "disagree": 0}}, "PBEsol against r²SCAN": {"on_each_member's_sign": {"agree": 2, "disagree": 0}, "on_each_pair's_order": {"agree": 1, "disagree": 0}, "mean_difference": -0.205, "mean_absolute_difference_as_percent_of_the_mean_size": 29.5, "mean_absolute_difference_in_changes_between_members_as_percent_of_their_mean_size": 10.9}, "RPBE against r²SCAN": {"on_each_member's_sign": {"agree": 1, "disagree": 0, "too_close_to_tell": 1}, "on_each_pair's_order": {"agree": 1, "disagree": 0}, "mean_difference": 0.17, "mean_absolute_difference_as_percent_of_the_mean_size": 24.5, "mean_absolute_difference_in_changes_between_members_as_percent_of_their_mean_size": 3.4}}}]}